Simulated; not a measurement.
{"formula": "Na3AsS3", "space_group": "P2_13", "property": "point defect", "of": {"defect": "Se on As's site"}, "method": {"name": "HSE06 supercell at one k-point, with the atoms held where r²SCAN left them after a search in PBEsol, and corrected for its size", "program": "VASP 6.6.1, with our DFT code for the band gap and the permittivities, and pydefect 0.10.1 for the correction", "known_error": "Twenty donors' levels were 0.13 eV from measured ones on average, but the eight deeper than 0.1 eV were 0.3 off and the worst 1.2; it binds localised holes less deeply than our study in r²SCAN, by up to 2 eV in the widest gaps."}, "notes": ["VASP then ran HSE06 on six of the defect's structures and on the perfect cell, with the atoms held. Those are the states that were stable in r²SCAN or might become so, and the hybrid hasn't tested any other charge. The valence-band top is the perfect cell's highest level, moved by r²SCAN's step from its k-point to the true top, and the gap of 3.4 eV is HSE06's by our DFT code.", "Only the nearest neighbours are listed, so longer bonds may be left out.", "The remaining notes are on the crystal's structure and ground state.", "The gap in r²SCAN is typically 20 to 30% too narrow, by our tests."], "caution": "Some of these results are doubtful; see the notes after them.", "values": {"host_band_gap_eV": 3.43, "stable_charges": null, "transition_levels": [{"charges": "+1/-1", "above_valence_band_eV": 1.66, "below_conduction_band_eV": 1.78}, {"charges": "-1/-3", "above_valence_band_eV": null, "below_conduction_band_eV": null}]}, "structure": {"cell": {"a": 8.533}, "sites": [["Na", "4a", 0.0814, 0.0814, 0.0814], ["Na", "4a", 0.3115, 0.3115, 0.3115], ["Na", "4a", 0.8183, 0.8183, 0.8183], ["As", "4a", 0.5278, 0.5278, 0.5278], ["S", "12b", 0.0016, 0.2245, 0.3948]], "relaxed_in": "r²SCAN", "starting_structure": "a measured one from the Crystallography Open Database"}, "ground_state": {"method": "r²SCAN", "program": "our DFT code", "energy_above_hull_meV_per_atom": 0, "magnetic_order": "none"}, "notes_on_the_results": {"notes": ["Charges from +1 to −3 were calculated, in a supercell of 56 atoms whose images lie 12.1 Å apart. There, at one mean-value k-point, away from Γ, VASP relaxed 14 defect structures with PBEsol, and then, with r²SCAN, the best at each charge that the defect held. A relaxation stops, often at its first step in the second functional, once it is predicted to gain under 4 meV more in the first or 8 meV in the second, and that gain is counted. One that runs out of steps may have up to 50 meV left. The size correction (after Kumagai and Oba) uses a static permittivity of 9.9.", "The study in r²SCAN has these doubts. At a charge of −3, but for the move of the conduction-band bottom to HSE06's, electrons are bound hardly more deeply than in the perfect crystal, if at all, and may lie on the host. So that charge isn't counted. By this method a hole also traps itself in the perfect crystal, by 0.67 eV, so no more than the rest of its depth binds it to the defect. Whether a charge more negative than −1 is stable isn't known, since that turns on an energy that this method can't give. The hybrid ran only on its structures, so a level beside a charge of −3 isn't settled here either.", "As the Fermi level rises through the gap, the defect's charge seems to go from +1 to −1, then −3. (+1/−1) lies 1.66 eV above the valence-band top and 1.78 eV below the conduction-band bottom. It takes more than one electron at once (negative U), and there the charge 0 lies 0.21 eV higher. (−1/−3) isn't settled, and came out 2.80 eV above the valence-band top and 0.63 eV below the conduction-band bottom. It takes more than one electron at once (negative U), and there the charge −2 lies 0.24 eV higher.", "Counting from the valence-band top, the study from r²SCAN's energies, in the same gap, has (+1/0) unsettled at 1.36 eV; (0/−1) at 1.84 eV; (−1/−3) at 2.74 eV. That study's energy at a charge of 0 isn't plain r²SCAN's, whose self-interaction tends to spread a carrier. The trapped hole's energy is taken from its orbital, as calculated in the same structure without that carrier. Not all of that study's levels are settled.", "At a charge of +1, it has 3 S at 2.20 Å, where As had 3 S at 2.26 Å. At a charge of −1, it has 2 S at 2.24 Å, where As had 3 S at 2.26 Å (of which 1 S is now 3.69 Å away), and lies 0.9 Å off the site, and one Na atom has moved 0.8 Å towards the defect's site. At a charge of −3, it has 1 S at 2.29 Å and 1 Na at 2.79 Å, where As had 3 S at 2.26 Å (of which 2 S are now 3.01 to 3.70 Å away), and lies 1.1 Å off the site, and one Na atom has moved 1.3 Å towards the defect's site.", "With self-interaction taken out, the study in r²SCAN traps a hole 1.84 eV from the valence-band top, at a charge of 0. Methods can differ by half an eV or more on such a carrier, even on one structure.", "HSE06 often makes so wide a gap too narrow, by a few tenths of an eV or, in the widest, by over 2 eV, so levels may lie further from one edge or both than is given, and one just inside the true gap may be missed.", "The remaining notes are on the crystal's structure and ground state.", "Learned potentials relaxed some other structures of this formula and put them higher, and DFT didn't calculate them, so one may still be lower."]}, "run_times": {"this_property": ["Our DFT code, r²SCAN single point (28 atoms, 3×3×3 k-mesh): 9 s on 4 vCPUs (Intel Xeon 6975P-C).", "Our DFT code, HSE06 single point with band energies (28 atoms, 3×3×3 k-mesh, bands at 2 k-points): 3.1 min on 16 vCPUs (Intel Xeon).", "Our DFT code, r²SCAN single point with band energies (28 atoms, 32 k-points, bands at 4 k-points): 14 s on 4 vCPUs (AMD EPYC).", "Our DFT code, r²SCAN DFPT Γ-point phonons, permittivity and Born charges with their ground state (28 atoms, 32 k-points, further k-points of its own for the field's response): 88 s on 16 vCPUs (AMD EPYC).", "pydefect, finite-size charge corrections, 27 runs: 2 to 4 s each on 4 vCPUs, summing to 85 s.", "Its runs, timed or not, include those on the perfect crystal, and the semilocal search for the defect's structures."]}}